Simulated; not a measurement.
{"series": "A free film of monoclinic (P2₁/c) Hf0.5Zr0.5O2 with (111) faces, 6 layers of cations thick, at its crystal's own lattice, bare, doped with 1 × (a dopant's neutral group) in the cell", "what_changes": "the dopant", "about": "These values are gathered from the members' own records, and the series may have further members that aren't given here. A pair of members is compared in the methods that have both. The methods disagree on it if two put it in opposite orders, each by more than any stated margin, and it's otherwise too close to tell if one is within that margin. Signs are counted likewise. A percentage is null where the mean size is within the margin. Agreement between methods doesn't show that they're right.", "quantities": [{"quantity": "the segregation energy from the middle to the top layer, in eV for each atom of the first-named dopant", "methods_and_checks": ["Single points, in VASP unless another code is named, on r²SCAN+rVV10 structures that the learned potential PET-MAD searched, at 0 K with static nuclei. One-shot HSE06 is HSE06's energy and levels on r²SCAN+rVV10's orbitals, without self-consistency. Each member is in the lowest form that was found to keep its phase and its dopants' depth, and their sites in those needn't be alike. r²SCAN+rVV10's segregation energies, against 4 estimated from annealed surfaces (Y in ZrO2 and Al2O3, Ca in MgO and Mg in Al2O3): 143% off on average (our mark is 50%), and 3 are too large in size; 4 of 4 have the right sign. This missed our marks. Their trends across dopants, and the solution energies, are unchecked. A search with twice the effort, from another seed, found a lower form, by over 0.05 eV a cell, in 3 of 35 of the dopants' depths that keep their phase. The largest gain was 1.05 eV a cell, or 70% of their mean solution energy."], "members": [{"member": "2 N for O and 1 O vacancy", "note": "Its record lists doubts.", "r²SCAN+rVV10": -0.599, "r²SCAN": -0.553, "PBEsol": -0.533, "LDA": -0.605, "one-shot HSE06": -0.521}, {"member": "1 Sr for Hf and 1 O vacancy", "r²SCAN+rVV10": -2.24, "r²SCAN": -2.161, "PBEsol": -2.007, "LDA": -2.064, "one-shot HSE06": -2.111}, {"member": "1 La for Hf and 1 interstitial H", "r²SCAN+rVV10": -2.783, "r²SCAN": -2.789, "PBEsol": -2.496, "LDA": -2.53, "one-shot HSE06": -2.834}, {"member": "2 Gd for Hf and 1 O vacancy", "r²SCAN+rVV10": -1.116, "r²SCAN": -1.075, "PBEsol": -0.993, "LDA": -1.026, "one-shot HSE06": -1.027}, {"member": "2 La for Hf and 1 O vacancy", "r²SCAN+rVV10": -1.625, "r²SCAN": -1.597, "PBEsol": -1.531, "LDA": -1.616, "one-shot HSE06": -1.629}, {"member": "2 Y for Hf and 1 O vacancy", "r²SCAN+rVV10": -1.035, "r²SCAN": -0.984, "PBEsol": -0.899, "LDA": -0.924, "one-shot HSE06": -0.936}, {"member": "1 Ge for Hf", "note": "Its record lists doubts.", "r²SCAN+rVV10": -0.912, "r²SCAN": -0.918, "PBEsol": -0.906, "LDA": -0.937, "one-shot HSE06": -1.053}, {"member": "1 Si for Hf", "note": "Its record lists doubts.", "r²SCAN+rVV10": -1.905, "r²SCAN": -1.817, "PBEsol": -1.785, "LDA": -1.984, "one-shot HSE06": -1.832}, {"member": "1 Ti for Hf", "r²SCAN+rVV10": -0.352, "r²SCAN": -0.36, "PBEsol": -0.388, "LDA": -0.376, "one-shot HSE06": -0.44}], "agreement": {"margin": 0.03, "all methods": {"on_each_member's_sign": {"agree": 9, "disagree": 0}, "on_each_pair's_order": {"agree": 34, "disagree": 1, "too_close_to_tell": 1}}, "r²SCAN against r²SCAN+rVV10": {"on_each_member's_sign": {"agree": 9, "disagree": 0}, "on_each_pair's_order": {"agree": 36, "disagree": 0}, "mean_difference": 0.0348, "mean_absolute_difference_as_percent_of_the_mean_size": 2.8, "mean_absolute_difference_in_changes_between_members_as_percent_of_their_mean_size": 4.5}, "PBEsol against r²SCAN+rVV10": {"on_each_member's_sign": {"agree": 9, "disagree": 0}, "on_each_pair's_order": {"agree": 35, "disagree": 0, "too_close_to_tell": 1}, "mean_difference": 0.114, "mean_absolute_difference_as_percent_of_the_mean_size": 8.8, "mean_absolute_difference_in_changes_between_members_as_percent_of_their_mean_size": 12.4}, "LDA against r²SCAN+rVV10": {"on_each_member's_sign": {"agree": 9, "disagree": 0}, "on_each_pair's_order": {"agree": 35, "disagree": 0, "too_close_to_tell": 1}, "mean_difference": 0.0561, "mean_absolute_difference_as_percent_of_the_mean_size": 6.2, "mean_absolute_difference_in_changes_between_members_as_percent_of_their_mean_size": 13.3}, "one-shot HSE06 against r²SCAN+rVV10": {"on_each_member's_sign": {"agree": 9, "disagree": 0}, "on_each_pair's_order": {"agree": 34, "disagree": 1, "too_close_to_tell": 1}, "mean_difference": 0.0204, "mean_absolute_difference_as_percent_of_the_mean_size": 6.0, "mean_absolute_difference_in_changes_between_members_as_percent_of_their_mean_size": 11.6}}}, {"quantity": "the segregation energy from the middle to the second layer, in eV for each atom of the first-named dopant", "methods_and_checks": ["Single points, in VASP unless another code is named, on r²SCAN+rVV10 structures that the learned potential PET-MAD searched, at 0 K with static nuclei. One-shot HSE06 is HSE06's energy and levels on r²SCAN+rVV10's orbitals, without self-consistency. Each member is in the lowest form that was found to keep its phase and its dopants' depth, and their sites in those needn't be alike. r²SCAN+rVV10's segregation energies, against 4 estimated from annealed surfaces (Y in ZrO2 and Al2O3, Ca in MgO and Mg in Al2O3): 143% off on average (our mark is 50%), and 3 are too large in size; 4 of 4 have the right sign. This missed our marks. Their trends across dopants, and the solution energies, are unchecked. A search with twice the effort, from another seed, found a lower form, by over 0.05 eV a cell, in 3 of 35 of the dopants' depths that keep their phase. The largest gain was 1.05 eV a cell, or 70% of their mean solution energy."], "members": [{"member": "2 N for O and 1 O vacancy", "note": "Its record lists doubts.", "r²SCAN+rVV10": -0.395, "r²SCAN": -0.381, "PBEsol": -0.365, "LDA": -0.36, "one-shot HSE06": -0.373}, {"member": "1 Sr for Hf and 1 O vacancy", "r²SCAN+rVV10": -1.227, "r²SCAN": -1.29, "PBEsol": -1.2, "LDA": -1.185, "one-shot HSE06": -1.445}, {"member": "1 La for Hf and 1 interstitial H", "r²SCAN+rVV10": -0.976, "r²SCAN": -1.035, "PBEsol": -0.891, "LDA": -0.884, "one-shot HSE06": -1.074}, {"member": "2 Gd for Hf and 1 O vacancy", "r²SCAN+rVV10": -0.631, "r²SCAN": -0.627, "PBEsol": -0.584, "LDA": -0.594, "one-shot HSE06": -0.619}, {"member": "2 La for Hf and 1 O vacancy", "r²SCAN+rVV10": -0.733, "r²SCAN": -0.726, "PBEsol": -0.715, "LDA": -0.75, "one-shot HSE06": -0.753}, {"member": "2 Y for Hf and 1 O vacancy", "r²SCAN+rVV10": -0.601, "r²SCAN": -0.597, "PBEsol": -0.555, "LDA": -0.561, "one-shot HSE06": -0.599}, {"member": "1 Ge for Hf", "note": "Its record lists doubts.", "r²SCAN+rVV10": -0.436, "r²SCAN": -0.437, "PBEsol": -0.414, "LDA": -0.428, "one-shot HSE06": -0.449}, {"member": "1 Si for Hf", "note": "Its record lists doubts.", "r²SCAN+rVV10": -0.605, "r²SCAN": -0.546, "PBEsol": -0.555, "LDA": -0.749, "one-shot HSE06": -0.632}, {"member": "1 Ti for Hf", "r²SCAN+rVV10": -0.158, "r²SCAN": -0.165, "PBEsol": -0.142, "LDA": -0.148, "one-shot HSE06": -0.188}], "agreement": {"margin": 0.03, "all methods": {"on_each_member's_sign": {"agree": 9, "disagree": 0}, "on_each_pair's_order": {"agree": 32, "disagree": 2, "too_close_to_tell": 2}}, "r²SCAN against r²SCAN+rVV10": {"on_each_member's_sign": {"agree": 9, "disagree": 0}, "on_each_pair's_order": {"agree": 33, "disagree": 0, "too_close_to_tell": 3}, "mean_difference": -0.00467, "mean_absolute_difference_as_percent_of_the_mean_size": 3.8, "mean_absolute_difference_in_changes_between_members_as_percent_of_their_mean_size": 11.1}, "PBEsol against r²SCAN+rVV10": {"on_each_member's_sign": {"agree": 9, "disagree": 0}, "on_each_pair's_order": {"agree": 33, "disagree": 0, "too_close_to_tell": 3}, "mean_difference": 0.0379, "mean_absolute_difference_as_percent_of_the_mean_size": 5.9, "mean_absolute_difference_in_changes_between_members_as_percent_of_their_mean_size": 6.6}, "LDA against r²SCAN+rVV10": {"on_each_member's_sign": {"agree": 9, "disagree": 0}, "on_each_pair's_order": {"agree": 32, "disagree": 0, "too_close_to_tell": 4}, "mean_difference": 0.0114, "mean_absolute_difference_as_percent_of_the_mean_size": 7.4, "mean_absolute_difference_in_changes_between_members_as_percent_of_their_mean_size": 18.2}, "one-shot HSE06 against r²SCAN+rVV10": {"on_each_member's_sign": {"agree": 9, "disagree": 0}, "on_each_pair's_order": {"agree": 33, "disagree": 0, "too_close_to_tell": 3}, "mean_difference": -0.0411, "mean_absolute_difference_as_percent_of_the_mean_size": 7.7, "mean_absolute_difference_in_changes_between_members_as_percent_of_their_mean_size": 20.6}}}, {"quantity": "the segregation energy from the second to the top layer, in eV for each atom of the first-named dopant", "methods_and_checks": ["Single points, in VASP unless another code is named, on r²SCAN+rVV10 structures that the learned potential PET-MAD searched, at 0 K with static nuclei. One-shot HSE06 is HSE06's energy and levels on r²SCAN+rVV10's orbitals, without self-consistency. Each member is in the lowest form that was found to keep its phase and its dopants' depth, and their sites in those needn't be alike. r²SCAN+rVV10's segregation energies, against 4 estimated from annealed surfaces (Y in ZrO2 and Al2O3, Ca in MgO and Mg in Al2O3): 143% off on average (our mark is 50%), and 3 are too large in size; 4 of 4 have the right sign. This missed our marks. Their trends across dopants, and the solution energies, are unchecked. A search with twice the effort, from another seed, found a lower form, by over 0.05 eV a cell, in 3 of 35 of the dopants' depths that keep their phase. The largest gain was 1.05 eV a cell, or 70% of their mean solution energy."], "members": [{"member": "2 N for O and 1 O vacancy", "note": "Its record lists doubts.", "r²SCAN+rVV10": -0.205, "r²SCAN": -0.172, "PBEsol": -0.168, "LDA": -0.245, "one-shot HSE06": -0.148}, {"member": "1 Sr for Hf and 1 O vacancy", "r²SCAN+rVV10": -1.013, "r²SCAN": -0.871, "PBEsol": -0.807, "LDA": -0.879, "one-shot HSE06": -0.666}, {"member": "1 La for Hf and 1 interstitial H", "r²SCAN+rVV10": -1.807, "r²SCAN": -1.754, "PBEsol": -1.605, "LDA": -1.646, "one-shot HSE06": -1.76}, {"member": "2 Gd for Hf and 1 O vacancy", "r²SCAN+rVV10": -0.485, "r²SCAN": -0.448, "PBEsol": -0.409, "LDA": -0.432, "one-shot HSE06": -0.408}, {"member": "2 La for Hf and 1 O vacancy", "r²SCAN+rVV10": -0.892, "r²SCAN": -0.872, "PBEsol": -0.816, "LDA": -0.866, "one-shot HSE06": -0.875}, {"member": "2 Y for Hf and 1 O vacancy", "r²SCAN+rVV10": -0.434, "r²SCAN": -0.388, "PBEsol": -0.345, "LDA": -0.363, "one-shot HSE06": -0.336}, {"member": "1 Ge for Hf", "note": "Its record lists doubts.", "r²SCAN+rVV10": -0.476, "r²SCAN": -0.482, "PBEsol": -0.492, "LDA": -0.508, "one-shot HSE06": -0.604}, {"member": "1 Si for Hf", "note": "Its record lists doubts.", "r²SCAN+rVV10": -1.299, "r²SCAN": -1.27, "PBEsol": -1.231, "LDA": -1.234, "one-shot HSE06": -1.2}, {"member": "1 Ti for Hf", "r²SCAN+rVV10": -0.194, "r²SCAN": -0.195, "PBEsol": -0.247, "LDA": -0.228, "one-shot HSE06": -0.252}], "agreement": {"margin": 0.03, "all methods": {"on_each_member's_sign": {"agree": 9, "disagree": 0}, "on_each_pair's_order": {"agree": 33, "disagree": 1, "too_close_to_tell": 2}}, "r²SCAN against r²SCAN+rVV10": {"on_each_member's_sign": {"agree": 9, "disagree": 0}, "on_each_pair's_order": {"agree": 33, "disagree": 0, "too_close_to_tell": 3}, "mean_difference": 0.0392, "mean_absolute_difference_as_percent_of_the_mean_size": 5.4, "mean_absolute_difference_in_changes_between_members_as_percent_of_their_mean_size": 7.2}, "PBEsol against r²SCAN+rVV10": {"on_each_member's_sign": {"agree": 9, "disagree": 0}, "on_each_pair's_order": {"agree": 33, "disagree": 0, "too_close_to_tell": 3}, "mean_difference": 0.0761, "mean_absolute_difference_as_percent_of_the_mean_size": 12.1, "mean_absolute_difference_in_changes_between_members_as_percent_of_their_mean_size": 15.9}, "LDA against r²SCAN+rVV10": {"on_each_member's_sign": {"agree": 9, "disagree": 0}, "on_each_pair's_order": {"agree": 33, "disagree": 0, "too_close_to_tell": 3}, "mean_difference": 0.0449, "mean_absolute_difference_as_percent_of_the_mean_size": 9.1, "mean_absolute_difference_in_changes_between_members_as_percent_of_their_mean_size": 13.7}, "one-shot HSE06 against r²SCAN+rVV10": {"on_each_member's_sign": {"agree": 9, "disagree": 0}, "on_each_pair's_order": {"agree": 33, "disagree": 1, "too_close_to_tell": 2}, "mean_difference": 0.0618, "mean_absolute_difference_as_percent_of_the_mean_size": 13.6, "mean_absolute_difference_in_changes_between_members_as_percent_of_their_mean_size": 22.7}}}, {"quantity": "the change in the top's vacuum level over the bottom's, with the dopants in the top layer, in eV", "methods_and_checks": ["Single points, in VASP unless another code is named, on r²SCAN+rVV10 structures that the learned potential PET-MAD searched, at 0 K with static nuclei. One-shot HSE06 is HSE06's energy and levels on r²SCAN+rVV10's orbitals, without self-consistency. Each member is in the lowest form that was found to keep its phase and its dopants' depth, and their sites in those needn't be alike. It hasn't been checked against measurements. A search with twice the effort, from another seed, found a lower form, by over 0.05 eV a cell, in 3 of 35 of the dopants' depths that keep their phase. The largest gain was 1.05 eV a cell, or 70% of their mean solution energy. A doped film often has several nearly tied forms, and which is lowest can change the vacuum's step by 1 eV, or as much as its whole size."], "members": [{"member": "2 N for O and 1 O vacancy", "note": "Its record lists doubts.", "r²SCAN+rVV10": -0.77, "r²SCAN": -0.78, "PBEsol": -0.72, "LDA": -0.71}, {"member": "1 Sr for Hf and 1 O vacancy", "r²SCAN+rVV10": -0.43, "r²SCAN": -0.44, "PBEsol": -0.43, "LDA": -0.43}, {"member": "1 La for Hf and 1 interstitial H", "r²SCAN+rVV10": -0.98, "r²SCAN": -0.98, "PBEsol": -0.96, "LDA": -0.98}, {"member": "2 Gd for Hf and 1 O vacancy", "r²SCAN+rVV10": -0.34, "r²SCAN": -0.34, "PBEsol": -0.34, "LDA": -0.34}, {"member": "2 La for Hf and 1 O vacancy", "r²SCAN+rVV10": -0.59, "r²SCAN": -0.59, "PBEsol": -0.58, "LDA": -0.58}, {"member": "2 Y for Hf and 1 O vacancy", "r²SCAN+rVV10": -0.33, "r²SCAN": -0.33, "PBEsol": -0.33, "LDA": -0.33}, {"member": "1 Ge for Hf", "note": "Its record lists doubts.", "r²SCAN+rVV10": 0.39, "r²SCAN": 0.4, "PBEsol": 0.37, "LDA": 0.37}, {"member": "1 Si for Hf", "note": "Its record lists doubts.", "r²SCAN+rVV10": 0.33, "r²SCAN": 0.33, "PBEsol": 0.31, "LDA": 0.3}, {"member": "1 Ti for Hf", "r²SCAN+rVV10": 0.25, "r²SCAN": 0.25, "PBEsol": 0.23, "LDA": 0.23}], "agreement": {"margin": 0.05, "all methods": {"on_each_member's_sign": {"agree": 9, "disagree": 0}, "on_each_pair's_order": {"agree": 35, "disagree": 0, "too_close_to_tell": 1}}, "r²SCAN against r²SCAN+rVV10": {"on_each_member's_sign": {"agree": 9, "disagree": 0}, "on_each_pair's_order": {"agree": 35, "disagree": 0, "too_close_to_tell": 1}, "mean_difference": -0.00111, "mean_absolute_difference_as_percent_of_the_mean_size": 0.7, "mean_absolute_difference_in_changes_between_members_as_percent_of_their_mean_size": 1.0}, "PBEsol against r²SCAN+rVV10": {"on_each_member's_sign": {"agree": 9, "disagree": 0}, "on_each_pair's_order": {"agree": 35, "disagree": 0, "too_close_to_tell": 1}, "mean_difference": 0.00222, "mean_absolute_difference_as_percent_of_the_mean_size": 3.2, "mean_absolute_difference_in_changes_between_members_as_percent_of_their_mean_size": 4.4}, "LDA against r²SCAN+rVV10": {"on_each_member's_sign": {"agree": 9, "disagree": 0}, "on_each_pair's_order": {"agree": 35, "disagree": 0, "too_close_to_tell": 1}, "mean_difference": 0.0, "mean_absolute_difference_as_percent_of_the_mean_size": 3.2, "mean_absolute_difference_in_changes_between_members_as_percent_of_their_mean_size": 4.6}}}, {"quantity": "the solution energy in the middle, against the dopants' and the host's own compounds, in eV for each atom of the first-named dopant", "methods_and_checks": ["Single points, in VASP unless another code is named, on r²SCAN+rVV10 structures that the learned potential PET-MAD searched, at 0 K with static nuclei. One-shot HSE06 is HSE06's energy and levels on r²SCAN+rVV10's orbitals, without self-consistency. Each member is in the lowest form that was found to keep its phase and its dopants' depth, and their sites in those needn't be alike. r²SCAN+rVV10's segregation energies, against 4 estimated from annealed surfaces (Y in ZrO2 and Al2O3, Ca in MgO and Mg in Al2O3): 143% off on average (our mark is 50%), and 3 are too large in size; 4 of 4 have the right sign. This missed our marks. Their trends across dopants, and the solution energies, are unchecked. A search with twice the effort, from another seed, found a lower form, by over 0.05 eV a cell, in 3 of 35 of the dopants' depths that keep their phase. The largest gain was 1.05 eV a cell, or 70% of their mean solution energy."], "members": [{"member": "1 Sr for Hf and 1 O vacancy", "r²SCAN+rVV10": 1.506, "r²SCAN": 1.418, "PBEsol": 1.34, "LDA": 1.461, "one-shot HSE06": 1.398}, {"member": "2 Gd for Hf and 1 O vacancy", "r²SCAN+rVV10": 0.68, "r²SCAN": 0.671, "PBEsol": 0.632, "LDA": 0.635, "one-shot HSE06": 0.648}, {"member": "2 La for Hf and 1 O vacancy", "r²SCAN+rVV10": 0.834, "r²SCAN": 0.81, "PBEsol": 0.78, "LDA": 0.815, "one-shot HSE06": 0.791}, {"member": "2 Y for Hf and 1 O vacancy", "r²SCAN+rVV10": 0.707, "r²SCAN": 0.689, "PBEsol": 0.649, "LDA": 0.659, "one-shot HSE06": 0.659}, {"member": "1 Ge for Hf", "note": "Its record lists doubts.", "r²SCAN+rVV10": 1.132, "r²SCAN": 1.102, "PBEsol": 1.031, "LDA": 1.118, "one-shot HSE06": 1.128}, {"member": "1 Si for Hf", "note": "Its record lists doubts.", "r²SCAN+rVV10": 2.155, "r²SCAN": 2.186, "PBEsol": 2.064, "LDA": 2.083, "one-shot HSE06": 2.265}, {"member": "1 Ti for Hf", "r²SCAN+rVV10": 0.314, "r²SCAN": 0.327, "PBEsol": 0.263, "LDA": 0.266, "one-shot HSE06": 0.387}], "agreement": {"margin": 0.03, "all methods": {"on_each_member's_sign": {"agree": 7, "disagree": 0}, "on_each_pair's_order": {"agree": 20, "disagree": 0, "too_close_to_tell": 1}}, "r²SCAN against r²SCAN+rVV10": {"on_each_member's_sign": {"agree": 7, "disagree": 0}, "on_each_pair's_order": {"agree": 20, "disagree": 0, "too_close_to_tell": 1}, "mean_difference": -0.0179, "mean_absolute_difference_as_percent_of_the_mean_size": 2.9, "mean_absolute_difference_in_changes_between_members_as_percent_of_their_mean_size": 6.0}, "PBEsol against r²SCAN+rVV10": {"on_each_member's_sign": {"agree": 7, "disagree": 0}, "on_each_pair's_order": {"agree": 20, "disagree": 0, "too_close_to_tell": 1}, "mean_difference": -0.0813, "mean_absolute_difference_as_percent_of_the_mean_size": 7.8, "mean_absolute_difference_in_changes_between_members_as_percent_of_their_mean_size": 6.5}, "LDA against r²SCAN+rVV10": {"on_each_member's_sign": {"agree": 7, "disagree": 0}, "on_each_pair's_order": {"agree": 20, "disagree": 0, "too_close_to_tell": 1}, "mean_difference": -0.0416, "mean_absolute_difference_as_percent_of_the_mean_size": 4.0, "mean_absolute_difference_in_changes_between_members_as_percent_of_their_mean_size": 3.1}, "one-shot HSE06 against r²SCAN+rVV10": {"on_each_member's_sign": {"agree": 7, "disagree": 0}, "on_each_pair's_order": {"agree": 20, "disagree": 0, "too_close_to_tell": 1}, "mean_difference": -0.00743, "mean_absolute_difference_as_percent_of_the_mean_size": 5.7, "mean_absolute_difference_in_changes_between_members_as_percent_of_their_mean_size": 12.3}}}, {"quantity": "the solution energy in the top layer, against the dopants' and the host's own compounds, in eV for each atom of the first-named dopant", "methods_and_checks": ["Single points, in VASP unless another code is named, on r²SCAN+rVV10 structures that the learned potential PET-MAD searched, at 0 K with static nuclei. One-shot HSE06 is HSE06's energy and levels on r²SCAN+rVV10's orbitals, without self-consistency. Each member is in the lowest form that was found to keep its phase and its dopants' depth, and their sites in those needn't be alike. r²SCAN+rVV10's segregation energies, against 4 estimated from annealed surfaces (Y in ZrO2 and Al2O3, Ca in MgO and Mg in Al2O3): 143% off on average (our mark is 50%), and 3 are too large in size; 4 of 4 have the right sign. This missed our marks. Their trends across dopants, and the solution energies, are unchecked. A search with twice the effort, from another seed, found a lower form, by over 0.05 eV a cell, in 3 of 35 of the dopants' depths that keep their phase. The largest gain was 1.05 eV a cell, or 70% of their mean solution energy."], "members": [{"member": "1 Sr for Hf and 1 O vacancy", "r²SCAN+rVV10": -0.733, "r²SCAN": -0.742, "PBEsol": -0.667, "LDA": -0.602, "one-shot HSE06": -0.713}, {"member": "2 Gd for Hf and 1 O vacancy", "r²SCAN+rVV10": -0.436, "r²SCAN": -0.403, "PBEsol": -0.362, "LDA": -0.391, "one-shot HSE06": -0.379}, {"member": "2 La for Hf and 1 O vacancy", "r²SCAN+rVV10": -0.791, "r²SCAN": -0.787, "PBEsol": -0.751, "LDA": -0.801, "one-shot HSE06": -0.838}, {"member": "2 Y for Hf and 1 O vacancy", "r²SCAN+rVV10": -0.328, "r²SCAN": -0.296, "PBEsol": -0.25, "LDA": -0.266, "one-shot HSE06": -0.277}, {"member": "1 Ge for Hf", "note": "Its record lists doubts.", "r²SCAN+rVV10": 0.22, "r²SCAN": 0.183, "PBEsol": 0.125, "LDA": 0.181, "one-shot HSE06": 0.075}, {"member": "1 Si for Hf", "note": "Its record lists doubts.", "r²SCAN+rVV10": 0.25, "r²SCAN": 0.369, "PBEsol": 0.279, "LDA": 0.099, "one-shot HSE06": 0.433}, {"member": "1 Ti for Hf", "r²SCAN+rVV10": -0.038, "r²SCAN": -0.033, "PBEsol": -0.126, "LDA": -0.11, "one-shot HSE06": -0.053}], "agreement": {"margin": 0.03, "all methods": {"on_each_member's_sign": {"agree": 7, "disagree": 0}, "on_each_pair's_order": {"agree": 20, "disagree": 1}}, "r²SCAN against r²SCAN+rVV10": {"on_each_member's_sign": {"agree": 7, "disagree": 0}, "on_each_pair's_order": {"agree": 20, "disagree": 0, "too_close_to_tell": 1}, "mean_difference": 0.021, "mean_absolute_difference_as_percent_of_the_mean_size": 8.5, "mean_absolute_difference_in_changes_between_members_as_percent_of_their_mean_size": 10.7}, "PBEsol against r²SCAN+rVV10": {"on_each_member's_sign": {"agree": 7, "disagree": 0}, "on_each_pair's_order": {"agree": 20, "disagree": 0, "too_close_to_tell": 1}, "mean_difference": 0.0149, "mean_absolute_difference_as_percent_of_the_mean_size": 16.8, "mean_absolute_difference_in_changes_between_members_as_percent_of_their_mean_size": 16.2}, "LDA against r²SCAN+rVV10": {"on_each_member's_sign": {"agree": 7, "disagree": 0}, "on_each_pair's_order": {"agree": 20, "disagree": 0, "too_close_to_tell": 1}, "mean_difference": -0.00486, "mean_absolute_difference_as_percent_of_the_mean_size": 18.2, "mean_absolute_difference_in_changes_between_members_as_percent_of_their_mean_size": 22.1}, "one-shot HSE06 against r²SCAN+rVV10": {"on_each_member's_sign": {"agree": 7, "disagree": 0}, "on_each_pair's_order": {"agree": 20, "disagree": 0, "too_close_to_tell": 1}, "mean_difference": 0.0149, "mean_absolute_difference_as_percent_of_the_mean_size": 18.5, "mean_absolute_difference_in_changes_between_members_as_percent_of_their_mean_size": 23.2}}}]}